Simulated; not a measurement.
{"formula": "KNp2S4", "space_group": "P2/m", "property": "Mössbauer parameters", "of": {"nucleus": "237Np"}, "method": {"name": "r²SCAN+rVV10", "program": "dft", "known_error": "In our tests its isomer shifts missed 6 measured ones by 6 mm/s on average, of a range of 92."}, "notes": ["The parameters are for atoms at rest. They are calculated with harder PAW data than usual. Velocities are for the γ ray of 59.54 keV. The coupling is eQVzz, for the ground level's tabulated quadrupole moment Q of +3886 mb (Stone, IAEA, INDC(NDS)-0833, 2021). A site's number counts its element's sites in the structure's order.", "The isomer shift is against NpAl₂, from the density at the nucleus by a straight line that is fitted to the measured shifts of 6 sites. So few sites, of which only one is in a metal, make the known error itself unsure. The one of Np(VI) was missed by 16 mm/s when it was left out of the fit. We haven't compared this nucleus's calculated couplings with measured ones.", "Spin–orbit coupling is left out, which can move the gradients at and beside Np. In our tests it moved some heavy elements' by next to nothing, and Bi's in Bi₂Se₃ by over half.", "The gradients are those of the magnetic state, whose order, uneven filling of the orbitals or slight distortion can give a site a gradient or an asymmetry that the structure's symmetry forbids.", "The remaining notes are on the crystal's structure and ground state.", "A partly filled 5f shell has several states in r²SCAN, and a calculation can end in one that is up to 0.1 eV per atom above the lowest, with another gap and another ranking of the magnetic orders.", "The ground state's moments on neptunium are the spins alone, without the orbital moments that spin–orbit coupling brings. The real moments on neptunium, and their order, may be quite different, or they may vanish.", "r²SCAN puts the filled 5f levels of neptunium too high and the empty ones too low, which can close a gap, and then makes its magnetic order unreliable.", "r²SCAN+rVV10 can give a metal moments that are too large, or that the real one lacks, and can choose the wrong order."], "caution": "The crystal's structure or ground state is in some doubt; see the notes after the results.", "structure": {"cell": {"a": 7.026, "b": 4.079, "c": 7.726, "beta": 107.71}, "sites": [["K", "1a", 0, 0, 0], ["Np", "1f", 0, 0.5, 0.5], ["Np", "1g", 0.5, 0, 0.5], ["S", "2m", 0.2246, 0, 0.6928], ["S", "2n", 0.2601, 0.5, 0.3023]], "relaxed_in": "r²SCAN+rVV10", "starting_structure": "a calculated one from the Alexandria database"}, "values": {"sites": {"Np1": {"isomer_shift_mm_per_s": 1, "quadrupole_coupling_mm_per_s": null}, "Np2": {"isomer_shift_mm_per_s": 16, "quadrupole_coupling_mm_per_s": null}}, "mean_isomer_shift_mm_per_s": 8}, "ground_state": {"method": "r²SCAN+rVV10", "program": "dft", "energy_above_hull_meV_per_atom": 54, "magnetic_order": "ferromagnetic", "kind_of_order_is_decided_in_this_method": false}, "notes_on_the_results": {"notes": ["At Np1 the calculation gives a quadrupole coupling eQVzz of +37.26 mm/s, from Vzz = +19.0 at 65° to its shortest bond (to S) and η = 0.33, with Vzz in 10²¹ V/m².", "At Np2 the calculation gives a quadrupole coupling eQVzz of +41.93 mm/s, from Vzz = +21.4 at 60° to its shortest bond (to S) and η = 0.30, with Vzz in 10²¹ V/m².", "No quadrupole coupling is given as a value, since the f shell may be partly filled, and this calculation can't be relied on for which of its orbitals are filled.", "No hyperfine field is given, since at Np it usually comes mostly from the 5f electrons' orbital moment, which needs spin–orbit coupling.", "The remaining notes are on the crystal's structure and ground state.", "The magnetic order is undecided, since the lowest states are too close to rank with confidence."]}, "run_times": {"this_property": ["r²SCAN+rVV10 single point with electric field gradients, 2 runs (7 atoms, spin-polarised, 800 eV cutoff): 17 min (896 k-points) and 43 min (1,800 k-points) on 32 vCPUs (Intel Xeon)."]}}